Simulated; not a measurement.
{"material": "amorphous Al₃₂Zn₂₅P₂₃B₂₀ oxide", "nominal_atomic_percent": {"Al": 12.28, "B": 7.68, "O": 61.61, "P": 8.83, "Zn": 9.6}, "how_its_cells_were_made": "The learned potential PET-MAD-S 1.6 cooled 6 melts of about 102 atoms (starting temperature 3900 to 4200 K) at 110 K/ps, with its pressure corrected to DFT's, to 45% of their starting temperature, and then to 300 K in a few ps. VASP, in r²SCAN+rVV10 without spin, then relaxed each glass's atoms and volume at 0 K. Springs kept the hot anions from pairing. So fast a quench leaves more disorder than a real glass has, and the composition may really crystallise or unmix.", "caution": "Some of these results are doubtful; see the notes after them.", "cells": 6, "density": {"method": "The volume that VASP's r²SCAN+rVV10 gave after the learned potential's quench.", "known_error": "It was 4% from the measured density (root mean square) in 45 oxide glasses and dense films.", "g_per_cm3": 3.11}, "thermal_conductivity": {"method": "Calculated by the harmonic theory of Allen and Feldman, in r²SCAN+rVV10 without spin, by our plane-wave PAW DFT code. That relaxed each cell's atoms again at its volume, to 0.003 eV/Å, and found its force constants by perturbation theory, at 500 eV and Γ. They were interpolated to 4×4×4 wavevectors, with the long-ranged forces of the Born charges. A mode's diffusivity sums its couplings to the others by the heat flux, and we gave that sum's delta function a Gaussian's standard deviation of 1.4 to 1.5 meV, which is four spacings of the lower half of the modes. The modes have Bose–Einstein statistics, and the structure is frozen at every temperature. Anharmonicity, the long free paths of sound waves, any electrons' heat and a film's interfaces are left out.", "known_error": "It usually reads low, and it failed its check on films. For about 55 bulk oxide glasses at room temperature, it gave a median 0.8 of the measured value, and 0.65 to 1.1 for eight in ten. About a quarter of those were measured as diffusivities, which we multiplied by our own heat capacities. For 19 oxide and nitride films the median was 0.8 too, but that range was 0.5 to 1.6, and it predicted the changes between one laboratory's films no better than assuming none. In–Zn and In–Ga–Zn oxides read 0.45 to 0.75, and no oxide of Hf or Zr could be checked. Other temperatures are nearly unchecked, and the cold values can be much lower still, as Si₃N₄'s was at 100 K.", "numerical_tests": "In tests on three to fourteen oxide cells each, other k-points, a higher cutoff or HSE06 moved the value at 300 K by under 2%. Twice the atoms moved Al₂O₃'s by 2%, and SiO₂'s by −1 ± 8%. VASP's force constants, with our own sum, agreed within 3% in two cells.", "cautions": ["Some of these results are doubtful; see the notes after them."], "at_300_k_w_per_m_k": 0.677, "its_standard_error_over_the_cells": 0.01, "by_cell_at_300_k_w_per_m_k": {"1": 0.623, "2": 0.69, "3": 0.724, "4": 0.659, "5": 0.7, "6": 0.669}, "thermal_diffusivity_at_300_k_mm2_per_s": 0.322, "by_temperature_w_per_m_k": {"100 K": 0.371, "150 K": 0.492, "200 K": 0.575, "250 K": 0.634, "300 K": 0.677, "400 K": 0.736, "500 K": 0.773, "600 K": 0.797}, "notes_on_the_results": {"cautions": ["In cell 6, some interpolated modes away from Γ are imaginary, and are left out."]}}, "minimum_thermal_conductivity": {"method": "Cahill and Pohl's formula, for comparison, with the speeds of sound from Voigt's averages of VASP's r²SCAN+rVV10 elastic constants. For those a learned potential proposed how the ions follow a strain.", "known_error": "For about 75 oxides and nitrides, the value at 300 K was a median 1.0 times the measured one, and 0.7 to 1.6 for eight in ten. Such cells' Young's moduli average about a fifth under the measured ones, so the speeds are probably a tenth low.", "longitudinal_and_transverse_speeds_km_per_s": [5.38, 3.01], "at_300_k_w_per_m_k": 1.0, "at_high_temperature_w_per_m_k": 1.2}, "thermodynamics": {"method": "Our harmonic sums over the same r²SCAN+rVV10 modes of our DFT code, at constant volume.", "known_error": "They weren't checked against measurements. They leave out anharmonicity, expansion, the glass transition and the configurational entropy.", "heat_capacity_j_per_g_k": {"100 K": 0.266, "150 K": 0.399, "200 K": 0.51, "250 K": 0.602, "300 K": 0.677, "400 K": 0.79, "500 K": 0.866, "600 K": 0.918}, "vibrational_entropy_at_300_k_j_per_k_and_mole_of_atoms": 15.8, "zero_point_energy_mev_per_atom": 97.8}, "vibrations": {"method": "Our sums over the same harmonic r²SCAN+rVV10 modes and Allen–Feldman diffusivities of our DFT code, with the cells pooled. A participation ratio is 1 where all atoms share a mode's energy equally.", "known_error": "They weren't checked against measurements. In four cells of various glasses, VASP's wavenumbers agreed within about 5 cm⁻¹ (root mean square). So small a cell describes the lowest band poorly, and overstates a localised mode's participation ratio.", "columns": ["per cent of the modes", "their mean diffusivity in mm²/s", "per cent of the conductivity at 300 K", "their mean participation ratio at Γ", "per cent of the infrared intensity at Γ, by the Born charges of every cell"], "by_wavenumber_per_cm": {"0 to 100": [7.5, 0.599, 22.0, 0.24, 0.5], "100 to 200": [14.7, 0.448, 31.5, 0.37, 2.0], "200 to 300": [12.5, 0.335, 18.6, 0.41, 2.9], "300 to 400": [10.3, 0.261, 10.7, 0.37, 4.5], "400 to 500": [9.4, 0.198, 6.5, 0.32, 6.0], "500 to 600": [9.2, 0.161, 4.3, 0.3, 7.7], "600 to 700": [8.7, 0.171, 3.5, 0.27, 8.5], "700 to 800": [5.8, 0.112, 1.2, 0.16, 6.5], "800 to 900": [3.5, 0.093, 0.5, 0.11, 5.8], "900 to 1000": [3.0, 0.067, 0.2, 0.08, 8.0], "1000 to 1100": [5.4, 0.082, 0.4, 0.1, 12.5], "1100 to 1200": [4.4, 0.173, 0.5, 0.1, 14.6], "1200 to 1300": [2.6, 0.157, 0.2, 0.08, 7.7], "1300 to 1400": [0.7, 0.055, 0.0, 0.04, 2.6], "1400 to 1500": [1.6, 0.098, 0.0, 0.03, 7.7], "1500 to 1600": [0.5, 0.076, 0.0, 0.02, 2.1], "1600 to 1700": [0.1, 0.028, 0.0, 0.02, 0.3], "2000 to 2100": [0.1, 0.01, 0.0, 0.02, 0.3]}}, "dielectric_response": {"method": "Perturbation theory in r²SCAN+rVV10 by our DFT code, on a shifted 2×2×2 mesh, with the ions' part from the harmonic modes at Γ. One soft mode can dominate that part in a cell, so these are medians over every cell.", "known_error": "These weren't themselves checked against measurements. In 356 oxide cells both constants were a median 2% above those of a method in VASP, whose static constant erred by about 25% against measured oxides. That one was 1.6 to 1.8 times too high for five of nine films with much La or Zr, and only 0.4 to 0.6 of the four highest measured constants, those of Nb₂O₅, SrTa₂O₆, LaLuO₃ and a bismuth borate.", "electronic_dielectric_constant": 2.59, "static_dielectric_constant": 6.63, "mean_born_charges_e": {"Al": 2.81, "B": 2.15, "O": -1.65, "P": 3.47, "Zn": 2.1}}, "notes_on_the_results": {"caution": ["In these cells, as last relaxed in r²SCAN+rVV10 by our DFT code, boron has only two neighbours within 2 Å at 1 of 47 sites. The learned potential's fast quench often leaves such atoms, which a real glass needn't have. In r²SCAN+rVV10, cells with them typically have a harmonic mode at 1,800 to 2,100 cm⁻¹, which cells without them lack."]}, "run_times": ["r²SCAN+rVV10 relaxation, perturbation theory with a field and Allen–Feldman sums in our DFT code, 6 runs (99 to 104 atoms): 372 to 480 s each on 16 vCPUs (AMD EPYC)."]}